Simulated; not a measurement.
{"property": "capture of carriers at a defect's level", "host": "β-Si₃N₄", "formula": "Si3N4", "space_group": "P6_3/m", "defect": "Mg on a site of Si next to an interstitial O", "symbol": "Mg_Si–O_i", "level": "(-2/-3)", "method": "Every value is calculated by DFT, and not measured, in our plane-wave PAW DFT code. Each is under its method's name: the screened hybrid HSE06; DD-r²SCAN, which is r²SCAN with a share of 1/ε∞ = 0.248 of unscreened exact exchange; the middle-range hybrid HISS; or plain r²SCAN, whose gap is too narrow. The cell has 168 sites, on r²SCAN's lattice, with one mean-value k-point and smooth cutoffs centred on 510 eV (HSE06 and HISS) and 540 eV (DD-r²SCAN and r²SCAN). Each charge's start came from a search of many sites, shapes and spins in r²SCAN and HSE06, on an earlier build. HSE06 relaxed those starts. To find two states that a downhill path joins, one charge's structure is then given the other charge and relaxed. Each method relaxed both states at those spins, and followed each along the line through the minima, with closed shells kept unpolarised. Lower electronic states were searched for at both minima's structures, and not at the other points. The points take a looser SCF tolerance than the default, which moved a test's energy by under 0.2 meV. Where the carrier leaves its orbital on the defect, the difference of the two curves is extended as a straight line. Levels have Kumagai and Oba's correction (Phys. Rev. B 89, 195205), and count from that method's own band edges. The ions beyond the cell are added, as a second vibration that a point charge displaces, to the relaxation energies, Huang–Rhys factors, light, barriers and cross-sections. Cross-sections follow Alkauskas, Yan and Van de Walle (Phys. Rev. B 90, 075202), on each method's anharmonic curves. All take HSE06's electron–phonon coupling with the bands within 26 meV of the edge, uncorrected for the cell's charge, and a point charge's Sommerfeld factor at HSE06's harmonic mean mass. That analysis is by our own code. There is no spin–orbit coupling, dispersion term, vibrational entropy or narrowing of the gap by vibrations.", "lab_check": {"result": "This kind missed most of the marks that were set before it was compared with measurements. Only its levels passed. The figures are HSE06's, mostly for Si, Ge and GaN, and no gate oxide or silicon nitride was checked.", "levels": "Passed in HSE06 and DD-r²SCAN, and missed in the other two. 55 of 57 were found, and missed by 0.13 eV on average (10% of the gap), and by up to 0.67. DD-r²SCAN's missed by 0.13, HISS's by 0.18 and r²SCAN's by 0.28. Differences within a host missed by 0.14 eV, which is 90% of their mean size, though those over 0.2 eV had the right sign in 93% of pairs. The only three in oxides (Ga₂O₃ and ZnO) were all about 0.4 eV too shallow (34 to 71% of their depth). HSE06's gaps of GaN and AlN are 8% too narrow, and the other hybrids' 5 to 16% too wide. Oxides' gaps may be further off.", "relaxation_energies": "Missed. 20 were too large by 0.17 eV on average (53% of the measured mean), as an offset and not a factor, and the other hybrids' were larger still. In GaN about 0.07 eV of that comes from how the measured ones are defined. Changes within a host were good to 28%, and those over 0.1 eV had the right sign in 96% of pairs. Ten phonon energies were 37% too low, largely as they leave out the ions beyond the cell.", "light": "Missed. All 16 energies were too low, by 0.45 eV on average (17%; DD-r²SCAN's missed by 12% and HISS's by 11%) and by up to 1.3 in ZnO, though changes over 0.2 eV within a host all had the right sign. Ten widths in GaN were within 11% on average, but their order was unreliable.", "cross_sections": "Missed badly. 30 of 44 got a value. The 16 that release under three times their relaxation energy were off by a median factor of 10, and by up to 10⁵. The other 14 were off by a median factor of about 6,000, and by up to 10¹⁰ or more, nearly all too low, as were all 7 at attractive centres.", "barriers": "Missed. The cross-sections' own had a value for only 11, which missed by 0.02 eV on average, or as much as their size. Of the 16 classical barriers on the curves, 8 were under 0.1 eV, and the rest were 0.12 to 2.3 eV. So a high barrier or a small cross-section here doesn't show that the real capture is slow."}, "known_error": "A random sample, of 69 levels of 25 defects, was repeated in HSE06 in a cell about twice as large, at one k-point. In gaps over 2 eV the levels moved by 0.3% of the gap on average, the relaxation energies by 1.5% of their mean and the barriers by 5% of theirs. In narrower gaps those were 1.3%, 7% and 27%, the last mostly in a few cases. Cross-sections typically moved under twofold, but at worst by over 10⁵ (in Ge). By the later, fuller set of those repeats, about one in nine distances between the minima, and one in seven Huang–Rhys factors, moved by 10% or more. Searching 26 crossings in all coordinates changed their barriers by about 20% of their mean, and lowered 5 by over 0.1 eV. In a small cell, VASP's HSE06 repeated 172 sums of the two relaxation energies to 0.3% of their mean in the wider gaps, and to 0.5% in the narrower. In one more it ended in another electronic state, and was 55% higher. A barrier that rests on an extended curve is rough. Searching 61 defects again, with three times the random moves, found a lower state at 7 of their 183 stable charges (4%).", "definitions": "Q is the mass-weighted distance along the straight line from the higher charge's minimum (x = 0) to the lower's (x = 1). A charge's relaxation energy is its energy at the other's structure above its own minimum. Its phonon energy is from the cell's curvature along Q about that minimum, and its Huang–Rhys factor counts the phonons in its relaxation. A barrier on the curves is the least classical energy at which the two states meet, with the carrier at its band's edge. Tunnelling or a crossing off the line can make a real activation energy far lower, and a repulsive centre's field adds to it. Marcus's is (released − λ)²/4λ, for the mean relaxation energy λ, where the two are within twofold. A capture is inverted if it releases more than the final charge's relaxation energy. Light's energies are vertical ones, between the level and that band's edge. They're given where they lie in the gap and both charges keep the carrier on the defect, and don't show that it glows. A width is at half height, for a Gaussian. It takes one vibration along the line for all those in the cell, and so is narrower than they would give wherever soft and stiff ones both take part. A cross-section is for direct capture by many phonons alone, into one final structure, and is the coefficient over √(3kT/m), with the density-of-states mass. It leaves out capture through excited or hydrogen-like states, other vibrations, Auger capture and light, so a real one can be far larger. The carrier is taken to be in its band, though many oxides trap holes by themselves. A host's atom between the sites, with an empty site beside it, has sometimes just swung aside by about 1 Å, with its bonds whole. A small v is a vacancy.", "notes_with_values_in_HSE06_unless_they_name_another_method": ["Some of these results are doubtful; see the notes after them."], "band_gap_eV": {"HSE06": 5.77, "DD-r²SCAN": 6.95, "HISS": 6.62, "r²SCAN": 4.99}, "level_above_valence_band_eV": {"HSE06": 3.82, "DD-r²SCAN": 4.3, "HISS": 4.46, "r²SCAN": 2.99}, "distance_between_the_minima_u½Å": {"HSE06": 2.41, "DD-r²SCAN": 2.3, "HISS": 2.34, "r²SCAN": 2.35}, "longest_move_of_an_atom_Å": {"HSE06": 0.42, "DD-r²SCAN": 0.37, "HISS": 0.39, "r²SCAN": 0.38}, "part_of_each_relaxation_energy_from_ions_beyond_the_cell_eV": 0.21, "states": [{"charge": -2, "net_spin_μB": 0, "structure_in_HSE06": "One Mg lies on a 4-fold site of Si, with 4 N at 1.94 to 1.98 Å and 1 O at 2.30 Å. One O lies between the sites, with 1 N at 1.51 Å, 1 Si at 1.79 Å and 1 Mg at 2.30 Å. Those two atoms are 2.30 Å apart.", "relaxation_energy_eV": {"HSE06": 2.56, "DD-r²SCAN": 2.72, "HISS": 3.02, "r²SCAN": 2.0}, "phonon_energy_meV": {"HSE06": 85, "DD-r²SCAN": 90, "HISS": 96, "r²SCAN": 79}, "Huang_Rhys_factor": {"HSE06": 29.0, "DD-r²SCAN": 29.0, "HISS": 31.0, "r²SCAN": 24.0}}, {"charge": -3, "net_spin_μB": 1, "structure_in_HSE06": "One Mg lies on a 4-fold site of Si, with 4 N at 1.95 to 2.02 Å and 1 O at 2.21 Å. One O lies between the sites, with 1 Si at 1.72 Å, 1 N at 2.13 Å and 1 Mg at 2.21 Å. Those two atoms are 2.21 Å apart.", "relaxation_is_a_rough_one_from_an_extended_curve_in": "HSE06, DD-r²SCAN, HISS and r²SCAN", "relaxation_energy_eV": {"HSE06": 3.78, "DD-r²SCAN": 3.92, "HISS": 4.15, "r²SCAN": 3.47}, "phonon_energy_meV": {"HSE06": 64, "DD-r²SCAN": 66, "HISS": 67, "r²SCAN": 63}, "Huang_Rhys_factor": {"HSE06": 57.0, "DD-r²SCAN": 57.0, "HISS": 60.0, "r²SCAN": 54.0}}], "electron_capture": {"reaction": "Mg_Si–O_i(-2) + e⁻ → Mg_Si–O_i(-3)", "centre": "repulsive", "energy_released_eV": {"HSE06": 1.94, "DD-r²SCAN": 2.65, "HISS": 2.16, "r²SCAN": 2.0}, "barrier_rests_on_an_extended_curve_in": "DD-r²SCAN, HISS and r²SCAN", "Marcus's_barrier_eV": {"HSE06": 0.12, "DD-r²SCAN": 0.03, "HISS": 0.14, "r²SCAN": 0.05}, "absorbed_light_that_frees_the_carrier_eV": {"HSE06": 4.5, "DD-r²SCAN": 5.37, "HISS": 5.18, "r²SCAN": 4.01}, "doubts_on_the_cross_section": "The coupling along the line is very weak, as it is where symmetry forbids it, so other vibrations, or a band just past the edge, may carry the capture. A point charge overstates the repulsion of so heavy or weakly screened a carrier.", "direct_multiphonon_cross_section_at_300_K_cm²": {"HSE06": "under 1e-24", "DD-r²SCAN": 1.2e-23, "HISS": "under 1e-24", "r²SCAN": 2.6e-24}, "in_HSE06": {"coupling_eV_per_u½Å": 0.0021, "coupling_taken_at": "Mg_Si–O_i(-3)", "Sommerfeld_factor_at_300_K": 1.1e-05}}, "hole_capture": {"reaction": "Mg_Si–O_i(-3) + h⁺ → Mg_Si–O_i(-2)", "centre": "attractive", "energy_released_eV": {"HSE06": 3.82, "DD-r²SCAN": 4.3, "HISS": 4.46, "r²SCAN": 2.99}, "barrier_on_the_curves_eV": {"HSE06": "not found, as the level stops moving", "DD-r²SCAN": "not found, as the level stops moving", "r²SCAN": "not found, as the level stops moving"}, "Marcus's_barrier_eV": {"HSE06": 0.03, "DD-r²SCAN": 0.07, "HISS": 0.05, "r²SCAN": 0.01}, "emitted_light_eV": {"HSE06": 1.27, "DD-r²SCAN": 1.58, "HISS": 1.44, "r²SCAN": 0.98}, "its_width_at_0_K_eV": {"HSE06": 0.65, "DD-r²SCAN": 0.72, "HISS": 0.78, "r²SCAN": 0.51}, "doubts_on_the_cross_section": "An attractive centre often captures much faster through its hydrogen-like states.", "direct_multiphonon_cross_section_at_300_K_cm²": {"HISS": 3.8e-16}, "in_HSE06": {"coupling_eV_per_u½Å": 0.24, "coupling_taken_at": "Mg_Si–O_i(-3)", "Sommerfeld_factor_at_300_K": 62.0}}, "agreement_between_methods": {"the_level_lies": {"in the gap's upper half": "HSE06, DD-r²SCAN, HISS and r²SCAN"}, "the_electron's_capture_is": {"not inverted": "HSE06, DD-r²SCAN, HISS and r²SCAN"}, "the_hole's_capture_is": {"inverted": "HSE06, DD-r²SCAN, HISS and r²SCAN"}, "range_of_λ_among_the_hybrids_as_percent_of_its_mean": 13}, "atoms_in_HSE06": {"orbital_that_takes_the_carrier": "By Löwdin's projections at x = 0.5 and one k-point, which can make like atoms differ, it has 46% on O1 (mostly p) and 41% on N1 (mostly p), and 1% on the half of the atoms that is furthest from the defect.", "bonds_and_near_distances_that_change_most_Å_from_-2_to_-3": ["N1–O1 1.512 → 2.127", "Si1–N5 1.790 → 1.884", "Mg1–O1 2.296 → 2.210", "Si1–O1 1.785 → 1.719", "N4–Mg1 1.960 → 2.019", "Si2–N7 1.750 → 1.802"], "columns": "atom | place at x = 0, in Å from the defect's middle | move to x = 1, in Å | moments at x = 0 and 1, in μB | Bader charges likewise", "nearest_atoms": ["Mg1 | 0.69 -0.61 -0.69 | -0.07 0.07 0.09 | 0.00 0.01 | 1.71 1.71", "O1 | -0.69 0.61 0.69 | -0.17 0.05 -0.15 | 0.00 0.57 | -0.95 -1.20", "N1 | 0.76 0.35 1.04 | 0.41 0.05 0.05 | 0.00 0.30 | -1.56 -2.08", "Si1 | 0.39 2.03 0.79 | -0.06 -0.16 -0.01 | 0.00 0.02 | 3.21 3.21", "N2 | -0.79 -1.86 -0.68 | 0.01 -0.03 0.00 | 0.00 0.00 | -2.37 -2.38", "N3 | 0.69 0.44 -2.32 | 0.00 0.00 0.02 | 0.00 0.00 | -2.38 -2.38", "N4 | 2.23 -1.82 -0.66 | -0.04 0.02 -0.01 | 0.00 0.00 | -2.38 -2.37", "N5 | 2.04 2.70 0.78 | -0.03 0.01 -0.01 | 0.00 0.00 | -2.38 -2.36", "Si2 | 3.42 1.66 0.77 | -0.07 -0.03 0.02 | 0.00 0.01 | 3.18 3.17", "N6 | 3.47 0.69 2.23 | 0.11 0.00 0.04 | 0.00 0.03 | -2.39 -2.39", "N7 | 4.84 2.67 0.78 | -0.03 0.00 0.00 | 0.00 0.00 | -2.40 -2.38"]}, "curves_in_HSE06": {"columns": "x | Q in u½Å | the cell's energy in eV above its own minimum, of Mg_Si–O_i(-2) | of Mg_Si–O_i(-3). Brackets mark a point that the curve leaves out, as one charge's electrons are changing their state there or before it, and a dash one that wasn't obtained.", "points": ["-0.57 | -1.36 | 2.664 | –", "-0.45 | -1.07 | 1.451 | –", "-0.32 | -0.76 | 0.637 | –", "-0.20 | -0.48 | 0.222 | (3.371)", "0.00 | 0.00 | 0.000 | (3.142)", "0.25 | 0.60 | 0.247 | 1.983", "0.50 | 1.20 | 0.830 | 0.831", "0.75 | 1.81 | 1.577 | 0.193", "1.00 | 2.41 | 2.349 | 0.000", "1.21 | 2.91 | 2.932 | 0.118", "1.48 | 3.55 | 3.607 | 0.571", "1.77 | 4.25 | (4.406) | 1.372", "2.08 | 5.02 | – | 2.612"]}, "host_crystal": {"primitive_cell_Å": ["0.0000 0.0000 -2.9061", "3.8027 -6.5865 0.0000", "-7.6055 0.0000 0.0000"], "supercell_matrix": [[0, 2, 1], [0, 1, -1], [-4, -1, 0]], "nearest_image_Å": 13.2, "means_over_directions_in_r²SCAN": {"optical_permittivity": 4.02, "static_permittivity": 7.75, "mean_longitudinal_optical_phonon_meV": 130}, "masses_of_one_band_and_valley_in_HSE06": {"electron": {"density_of_states": 0.71, "harmonic_mean": 0.47}, "hole": {"density_of_states": 1.0, "harmonic_mean": 0.96}}}, "notes_on_the_results": {"notes_with_values_in_HSE06_unless_they_name_another_method": ["This Mg_Si–O_i(-2) lies 0.06 eV above the lowest that was found at that charge, and so is metastable. The level between the two charges' lowest states is at 3.89 eV from the valence band's edge.", "At the other charge's structure Mg_Si–O_i(-2) has a lower electronic state than the one whose values are given: by 0.13 eV in HSE06 (net spin 0 μB), 0.35 eV in DD-r²SCAN (net spin 0 μB), 0.39 eV in HISS (net spin 0 μB) and 0.08 eV in r²SCAN (net spin 0 μB).", "Mg_Si–O_i(-3) is never the lowest charge (a negative U), by at least 0.42 eV: -2 and -4 are equal at 3.46 eV from the valence band's edge.", "In the search for starts this pair at -3 lay above its separated parts at every Fermi level, so there it isn't bound, and would last only while they can't move.", "In HSE06, DD-r²SCAN and r²SCAN the level stops moving along the line before it reaches the valence band. An excited state, which an extended curve may follow, or other motions could still take it there, so this doesn't show that holes are captured slowly."]}, "run_times": ["HSE06 relaxation and search for lower electronic states in our DFT code, 4 runs (169 atoms): 20 to 36 s each on one H100.", "HSE06 in our DFT code: both charges' relaxations, the points of both curves, and the searches for lower electronic states (169 atoms): 150 s on one H100.", "HSE06 relaxation of the perfect supercell, and band edges in the primitive cell, in our DFT code (168 atoms): 12 s on one H200.", "HSE06 electron–phonon couplings with the band edges in our DFT code (169 atoms): 81 s on one H100.", "DD-r²SCAN in our DFT code: both charges' relaxations, the points of both curves, and the searches for lower electronic states (169 atoms): 185 s on one H100.", "DD-r²SCAN relaxation of the perfect supercell, and band edges in the primitive cell, in our DFT code (168 atoms): 16 s on one H200.", "HISS in our DFT code: both charges' relaxations, the points of both curves, and the searches for lower electronic states (169 atoms): 218 s on one H100.", "HISS relaxation of the perfect supercell, and band edges in the primitive cell, in our DFT code (168 atoms): 27 s on one H200.", "r²SCAN in our DFT code: both charges' relaxations, the points of both curves, and the searches for lower electronic states (169 atoms): 556 s on 32 vCPUs (Intel Xeon 6975P-C).", "r²SCAN relaxation of the perfect supercell, and band edges in the primitive cell, in our DFT code (168 atoms): 9 s on 32 vCPUs (AMD EPYC)."]}